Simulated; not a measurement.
{"formula": "NaSbS2", "space_group": "C2/c", "property": "the gap in a hybrid made for molecules, with unscreened exchange at long range", "method": {"name": "a long-range corrected hybrid, starting from the crystal as relaxed in r²SCAN", "program": "dft", "settings": {"hybrid": "LC-wPBE"}, "run_in": "LC-ωPBE", "as_run": ["The DFT code calculated the crystal as relaxed in r²SCAN, with no atom moved, in LC-ωPBE, which has no exact exchange at short range and 100% at long range, on PBE."], "in_general": "CAM-B3LYP (Yanai et al., 2004) and LC-ωPBE (Vydrov and Scuseria, 2006) lack a crystal's screening. Spin–orbit coupling and zero-point motion are left out. Allowing for those, in our tests CAM-B3LYP's gaps were 1 to 3 eV too wide in semiconductors and main-group oxides, and LC-ωPBE's 4 to 5, reaching 5 and 7 with partly filled d shells. CAM-B3LYP was within about 1 eV in alkali halides and alkaline-earth fluorides. The DFT code gives the levels and the moments. Our own scripts find the band edges, taking levels between the k-mesh's points from a like hybrid of shorter range.", "caveats": ["It was published in P-1, but has C2/c within 0.1 Å."]}, "notes": ["The DFT code calculated the crystal as relaxed in r²SCAN, with no atom moved, in LC-ωPBE, which has no exact exchange at short range and 100% at long range, on PBE."], "structure": {"cell": {"a": 8.285, "b": 8.328, "c": 6.863, "beta": 124.58}, "sites": [["Na", "4e", 0, 0.1343, 0.25], ["Sb", "4e", 0, 0.6015, 0.25], ["S", "8f", 0.2213, 0.4114, 0.2407]], "relaxed_in": "r²SCAN", "starting_structure": "a measured one from the Crystallography Open Database"}, "values": {"band_gap_by_LC-ωPBE_in_eV": 5.85}, "notes_on_the_results": {"notes": ["Band gap (LC-ωPBE): 5.85 eV, direct, at the zone-boundary point k = (0, 1, 0). r²SCAN's own gap is 1.20 eV, from the zone-boundary point k = (0, 1, 0) to a point near k = (0.95, 0, −0.56), and its least direct gap is 1.25 eV. Here k is in the reciprocal axes of the conventional cell."]}, "run_times": {"this_calculation": ["LC-ωPBE single point (8 atoms, 100 k-points): 2.3 min on 16 vCPUs (AMD EPYC).", "The DFT code, double-range-separated hybrid single point with band energies (8 atoms, 100 k-points, bands at 5 k-points): 2.4 min on 16 vCPUs (AMD EPYC).", "Together these used 74 vCPU-minutes."]}}